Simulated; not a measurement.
{"formula": "PdSbAs", "space_group": "P2_13", "property": "Bader charges", "method": {"name": "r²SCAN, with Bader's analysis of the density", "program": "our DFT code", "known_error": "In our tests on over 100 crystals, our DFT code's and VASP's mean charges of an element differed by 0.01 e in the median, and by about 0.3 e at most, in perchlorates, where our DFT code's match a calculation with all the electrons."}, "notes": ["A Bader charge is not an oxidation state: in a salt it's usually smaller, and in an alloy it also counts how the atoms share the space.", "Our own script averages the atoms' charges, and gives any maximum of the density on a bond between two like atoms of a non-metal or metalloid to those atoms.", "Electrons between the atoms, as in an electride, count as an atom's unless the density has a maximum there.", "The values leave out spin–orbit coupling."], "values": {"mean_charges_e": {"Pd": -0.34, "Sb": 0.5, "As": -0.16}, "mean_basin_volumes_Å3": {"Pd": 18.5, "Sb": 22.8, "As": 20.7}}, "structure": {"cell": {"a": 6.28}, "sites": [["Pd", "4a", 0.0091, 0.0091, 0.0091], ["Sb", "4a", 0.3807, 0.3807, 0.3807], ["As", "4a", 0.6229, 0.6229, 0.6229]], "relaxed_in": "r²SCAN", "starting_structure": "a calculated one from the Materials Project"}, "ground_state": {"method": "r²SCAN", "program": "our DFT code", "energy_above_hull_meV_per_atom": 11, "magnetic_order": "none"}, "run_times": {"this_property": ["Our DFT code, r²SCAN single point with Bader charges (12 atoms, 432 k-points): 42 s on 4 vCPUs (AMD EPYC)."]}}